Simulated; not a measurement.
{"formula": "YMgNi2Ga2", "space_group": "P-3m1", "property": "Bader charges", "method": {"name": "r²SCAN, with Bader's analysis of the density", "program": "our DFT code", "known_error": "In our tests on over 100 crystals, our DFT code's and VASP's mean charges of an element differed by 0.01 e in the median, and by about 0.3 e at most, in perchlorates, where our DFT code's match a calculation with all the electrons."}, "notes": ["A Bader charge is not an oxidation state: in a salt it's usually smaller, and in an alloy it also counts how the atoms share the space.", "Our own script averages the atoms' charges, and gives any maximum of the density on a bond between two like atoms of a non-metal or metalloid to those atoms.", "Electrons between the atoms, as in an electride, count as an atom's unless the density has a maximum there."], "values": {"mean_charges_e": {"Y": 1.73, "Mg": 1.59, "Ni": -1.0, "Ga": -0.66}, "mean_basin_volumes_Å3": {"Y": 16.3, "Mg": 5.3, "Ni": 18.8, "Ga": 20.2}}, "structure": {"cell": {"a": 4.163, "c": 6.638}, "sites": [["Y", "1a", 0, 0, 0], ["Mg", "1b", 0, 0, 0.5], ["Ni", "2d", "1/3", "2/3", 0.3213], ["Ga", "2d", "1/3", "2/3", 0.71]], "relaxed_in": "r²SCAN", "starting_structure": "a calculated one from the Alexandria database"}, "ground_state": {"method": "r²SCAN", "program": "our DFT code", "energy_above_hull_meV_per_atom": 37, "magnetic_order": "none"}, "run_times": {"this_property": ["Our DFT code, r²SCAN single point with Bader charges (6 atoms, 1,125 k-points): 19 s on 4 vCPUs (AMD EPYC)."]}}